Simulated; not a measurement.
{"formula": "Ho5Au2Bi", "space_group": "I4/mcm", "property": "electric field gradients and quadrupole couplings", "method": {"name": "r²SCAN", "program": "our DFT code", "known_error": "These runs use's own PAW data, which differ from the ground state's."}, "notes": ["Spin–orbit coupling is left out, which can move the gradients at and beside Au and Bi. In our tests it moved some heavy elements' by next to nothing, and Bi's in Bi₂Se₃ by over half.", "In our tests on five metals of lanthanides with 4f in the core, each relaxed in both codes, our DFT code's and VASP's gradients at atoms other than the lanthanide and Pt differed by up to a quarter, and small ones and their asymmetries by more.", "Any hyperfine field from the 4f moments of Ho is left out.", "The remaining notes are on the crystal's structure and ground state.", "Ho is calculated as trivalent, with its 4f electrons held in the core, so their moment and levels are left out. Its PAW file is pslibrary's, regenerated with an added f projector that was set by agreement with VASP.", "The ground state's values with spin–orbit coupling are our DFT code's without it, plus the changes that VASP finds in r²SCAN, since our DFT code can't add it with our PAW files that hold 4f electrons in the core."], "caution": "Some of these results are doubtful; see the notes after them.", "structure": {"cell": {"a": 8.053, "c": 12.989}, "sites": [["Ho", "4c", 0, 0, 0], ["Ho", "16l", 0.1542, 0.6542, 0.1398], ["Au", "8h", 0.3618, 0.8618, 0], ["Bi", "4a", 0, 0, 0.25]], "relaxed_in": "r²SCAN", "starting_structure": "a calculated one from the Materials Project"}, "values": {"sites": {"Ho1": {"Vzz_1e21_V_per_m2": null}, "Ho2": {"Vzz_1e21_V_per_m2": null}, "Au": {"Vzz_1e21_V_per_m2": -18.3, "asymmetry": 0.62, "isotope": "197Au", "quadrupole_coupling_size_MHz": 242, "highest_NQR_line_MHz": 129}, "Bi": {"Vzz_1e21_V_per_m2": -13.7, "asymmetry": 0.0, "Vzz_axis": "along c (towards a neighbouring Ho)", "isotope": "209Bi", "quadrupole_coupling_size_MHz": 140, "highest_NQR_line_MHz": 23.3}}}, "ground_state": {"method": "r²SCAN", "program": "our DFT code", "energy_above_hull_meV_per_atom": null, "magnetic_order_without_4f_moments": "none"}, "notes_on_the_results": {"notes": ["The gradients are for atoms at rest. Vzz is the tensor's principal value of largest size. A coupling is the size of eQVzz/h, for the isotope's tabulated quadrupole moment Q (Stone, IAEA, INDC(NDS)-0833, 2021, and for Bi arXiv:2503.19488). A site's number counts its element's sites in the structure's order.", "In 10²¹ V/m², Vzz comes out as +19.7 (asymmetry 0.00) at Ho1 and −5.48 (asymmetry 0.38) at Ho2. That isn't given as a value, since the 4f electrons are frozen as a round shell, which leaves out their own gradient.", "By Löwdin's projections in our DFT code, Bi's p orbital along the axis of Vzz holds 1.31 electrons, and the two across it 1.29 each on average. These counts move charge from anions to cations, so they compare only between sites with like neighbours, and to about 0.03 electron. In our tests an imbalance of under 0.2 electron followed the gradient poorly.", "The gradient at Au is less sure than the known error says. Those of linear gold(I) were 11 to 38% too small, and those of square-planar gold(III) up to 1.9 mm/s off, most of all where the measured one is near zero.", "At Au, a coarser mesh of k-points may change the gradient by up to a quarter, or by 0.04 × 10²¹ V/m² where it is small.", "The remaining notes are on the crystal's structure and ground state.", "We don't give the energy above the hull, which is in doubt."]}, "run_times": {"this_property": ["Our DFT code, r²SCAN single point with electric field gradients (16 atoms, 432 k-points): 2.2 min on 4 vCPUs (Intel Xeon).", "Our DFT code, r²SCAN single point with electric field gradients on a coarser k-mesh as a check (16 atoms, 6×6×6 k-mesh): 69 s on 4 vCPUs (Intel Xeon).", "Our DFT code, r²SCAN single point (16 atoms, 6×6×6 k-mesh): 57 s on 4 vCPUs (AMD EPYC).", "Together these used 17 vCPU-minutes."]}}